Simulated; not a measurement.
{"formula": "CaSc2Zn6", "space_group": "P6/mmm", "property": "relaxed structure and formation energy", "method": {"name": "r²SCAN", "program": "dft", "known_error": "On alloys and other crystals with few anions or none in our tests, it missed measured formation enthalpies by 0.05 eV per atom and volumes by 1.5% on average. Its competing phases and elements may have used any of our builds. Put on one zero, their energies agreed within 0.13 meV per atom in nine of ten, but about one magnetic run in fifty ended in another state."}, "notes": ["A learned potential took the relaxation's first steps, and DFT finished it. No distortion of lower symmetry was looked for, except any that an order of spins or orbitals brings, so the crystal may be unstable against one.", "The hull is built from a list of measured and predicted phases of these elements, in the same method. Most of those were relaxed by a learned potential and then loosely by DFT, which in a few left the potential's cell as it was.", "In our tests the cohesive energies of 22 transition metals missed by 0.4 eV per atom on average, and a compound carries its elements' errors in proportion.", "The states at the Fermi level are averaged over about 0.1 eV.", "The formation energy is relative to fcc Ca, hcp Sc (ferromagnetic in r²SCAN, unlike the real metal; the moments lower that metal by about 40 meV per Sc atom) and hcp Zn.", "Our list of phases has no other structure of this formula, so none was compared."], "values": {"formation_energy_eV_per_atom": -0.337, "energy_above_hull_meV_per_atom": 40, "cohesive_energy_eV_per_atom": 2.44, "band_gap_eV": 0.0, "states_at_fermi_level_per_eV_per_atom": 0.51, "unenhanced_sommerfeld_coefficient_mJ_per_K2_per_mol_of_atoms": 1.21, "density_g_per_cm3": 5.31, "volume_Å3_per_atom": 18.15, "magnetic_order": "none", "dimensions_of_bonding": 3, "is_polar": false, "nearest_neighbours_Å": {"Zn–Zn": 2.45, "Sc–Zn": 3.0, "Ca–Zn": 3.05}, "neighbours": {"Ca": "12 Zn at 3.05 Å and 2 Ca at 3.28 Å", "Sc": "12 Zn at 3.00 Å and 2 Sc at 3.28 Å", "Zn": "3 Zn (1 at 2.45 and 2 at 2.57 Å), 4 Sc at 3.00 Å and 2 Ca at 3.05 Å"}, "lowest_mixture_of_other_formulas": [{"formula": "ScZn2", "space_group": "P6/mmm", "share_of_atoms": 0.667, "formation_energy_eV_per_atom": -0.407, "structure_is_by_analogy": true}, {"formula": "CaZn2", "space_group": "Imma", "share_of_atoms": 0.333, "formation_energy_eV_per_atom": -0.318, "structure_is_from": "the Materials Project"}], "energy_above_that_mixture_meV_per_atom": 40}, "structure": {"cell": {"a": 7.588, "c": 3.276}, "sites": [["Ca", "1a", 0, 0, 0], ["Sc", "2c", "1/3", "2/3", 0], ["Zn", "6k", 0.3385, 0, 0.5]], "relaxed_in": "r²SCAN", "before_relaxation": {"source": "a calculated one from the Alexandria database", "space_group": "P6/mmm", "cell": {"a": 7.709, "c": 3.25}, "sites": [["Ca", "1a", 0, 0, 0], ["Sc", "2c", "1/3", "2/3", 0], ["Zn", "6k", 0.3388, 0, 0.5]]}}, "notes_on_the_results": {"notes": ["No lower state came from starting with parallel or opposed spins."]}, "run_times": {"relaxation_and_ground_state": ["The learned potential PET-MAD, first guess at the structure, which DFT may not use (9 atoms): 17 s on 4 vCPUs (AMD EPYC).", "r²SCAN single point, 11 runs: from 6 s (9 atoms, 300 k-points, light settings) to 22 s (18 atoms, 150 k-points, spin-polarised, light settings) on 4 vCPUs (AMD EPYC), summing to 2.6 min.", "r²SCAN single point (18 atoms, 198 k-points, spin-polarised, light settings): 15 s on 16 vCPUs (AMD EPYC).", "r²SCAN relaxation (9 atoms, 300 k-points, 6 steps): 16 s on 4 vCPUs (AMD EPYC).", "r²SCAN relaxation (9 atoms, 735 k-points, 4 steps): 10 s on 16 vCPUs (AMD EPYC).", "r²SCAN single point with band energies (9 atoms, 324 k-points, bands at 144 k-points): 9 s on 16 vCPUs (AMD EPYC).", "Together these used 22 vCPU-minutes."]}}